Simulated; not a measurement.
{"molecule": "Zr(OtBu)", "what": "The cross section and rate for the ionisation of (tert-butoxo)zirconium by electrons, with its polarisability, in the gas", "formula": "C4H9OZr", "ligands": {"OtBu": "tert-butoxo"}, "about": "Each species is calculated as one molecule in vacuum, in its lowest form found. Molecules are chosen to fill series, and some have never been made.", "series": ["The ions of M(OtBu), in the gas", "The ions of ZrX, in the gas", "The ions of ZrClₙ(OtBu), in the gas", "The ions of Zr(OtBu)ₙ, in the gas"], "method": {"structure": "The lowest form found of the neutral, a doublet, from starts that the learned potential OrbMol-v2 proposed. It was relaxed in ωB97X-D3(BJ), in PySCF.", "cross_section": "The binary-encounter-Bethe (BEB) model of Kim and Rudd (Phys. Rev. A 50, 3954), a formula with no fitted constant, on the binding and kinetic energies of Hartree–Fock orbitals from PySCF 2.15.1. Those are in def2-TZVP. The level with the largest share (83%) of the orbital that ωB97X-D3(BJ)'s ion lacks is moved to ωB97M-V's vertical ionisation energy, as is any that lies above that, and the others keep Hartree–Fock's energies, which are often too deep. The rates depend strongly on those levels, so they're rougher than the peak. It's the total over all the ions that a collision gives, but leaves out excitation followed by autoionisation. Orbitals of like energies are listed together. Atoms beyond Ne have that basis uncontracted, and SBKJC core potentials, after Huo and Kim (Chem. Phys. Lett. 319, 576). Ionisation from those cores is left out.", "on_G₀W₀'s_levels": "The same sum, on ωB97X-D3(BJ)'s orbitals in that basis, with their binding energies from PySCF's G₀W₀ (density-fitted, by analytic continuation), and with no level moved. Each estimates a band of the photoelectron spectrum, without spin–orbit coupling, though beyond about 20 eV a real band often breaks up into satellites. Levels that DFT puts deeper than 40 eV only keep DFT's energies, and are marked so. A level's make-up is Löwdin's, in the free atoms' orbitals. Each spin has levels of its own, which only roughly stand for the ion's multiplets.", "dipole_and_polarisability": "ωB97M-V without its VV10 term, in PySCF, with all electrons in x2c-TZVPPall and diffuse functions. The polarisability is the electronic part alone, from the dipole in small static fields."}, "checks_against_measurements": ["On 1 measured peak cross section of a transition metal's compound, BEB on Hartree–Fock's levels is off by 0.30 Å² (2.0%), but that is too few to judge. BEB on G₀W₀'s levels is off by 9.7%.", "The rates, and the cross sections away from the peak, aren't checked.", "On 23 measured first photoelectron bands of transition metals' compounds (mostly closed shells), G₀W₀ is off by a mean of 0.25 eV (2.6%) and at most 0.7 eV, which passes the limit of 5% that was set beforehand. Their deeper levels aren't checked.", "On 16 measured polarisabilities (of hydrides, halides, three metallocenes and OsO4), ωB97M-V is off by a mean of 0.31 Å³ (3.6%), which passes the limit of 6% that was set beforehand, as do its trends. It had no case like this one, so this counts as unchecked."], "doubts": ["Some of these results are doubtful; see the notes after them."], "vertical_ionisation_energy_eV": {"ωB97M-V": 5.92, "PBE0-D3(BJ)": 5.65, "r²SCAN-D4": 5.62, "B2GP-PLYP-D3(BJ)": 5.78, "CCSD(T)": 6.03}, "Hartree–Fock_orbitals_[binding_eV,kinetic_eV,electrons]": [[5.5, 7.2, 1, "moved to the ionisation energy"], [6.6, 16.5, 1], [8.9, 39.6, 1], [12.2, 46.7, 4], [14.0, 36.9, 4], [14.2, 28.5, 2], [14.6, 39.9, 2], [15.3, 30.1, 4], [17.1, 31.9, 4], [17.6, 36.2, 2], [20.8, 45.3, 2], [25.7, 34.9, 4], [28.8, 43.4, 2], [35.4, 66.3, 2], [39.9, 41.8, 2], [42.3, 41.9, 4], [68.6, 27.7, 2], [305.9, 435.9, 8], [559.3, 794.4, 2]], "BEB_cross_section_Å²": {"8 eV": 1.4, "10 eV": 2.76, "12 eV": 3.84, "15 eV": 5.49, "20 eV": 8.88, "30 eV": 13.5, "50 eV": 16.9, "70 eV": 17.5, "100 eV": 16.8, "200 eV": 13.1, "500 eV": 7.68, "1000 eV": 4.65}, "its_peak": {"eV": 68, "Å²": 17.5}, "BEB_rate_coefficient_for_Maxwellian_electrons_m³_per_s": {"kT = 2 eV": {"value": 3.1e-15, "with_the_methods'_highest_and_lowest_ionisation_energies": [2.9e-15, 3.7e-15]}, "kT = 3 eV": {"value": 1.2e-14, "with_the_methods'_highest_and_lowest_ionisation_energies": [1.2e-14, 1.4e-14]}, "kT = 5 eV": {"value": 4.4e-14, "with_the_methods'_highest_and_lowest_ionisation_energies": [4.3e-14, 4.8e-14]}, "kT = 10 eV": {"value": 1.6e-13, "with_the_methods'_highest_and_lowest_ionisation_energies": [1.6e-13, 1.6e-13]}}, "on_G₀W₀'s_levels": {"G₀W₀_levels_[binding_eV,kinetic_eV,electrons,make-up]": [[5.8, 10.4, 1, "87% Zr 5s"], [6.3, 13.7, 1, "80% Zr 5s"], [6.7, 38.5, 1, "97% Zr 4d"], [11.0, 50.3, 4, "44% O 2p, 38% C 2p"], [12.9, 37.1, 4, "48% C 2p, 29% H 1s"], [13.4, 29.2, 2, "57% C 2p, 41% H 1s"], [13.6, 41.1, 2, "44% C 2p, 26% H 1s"], [14.3, 29.9, 4, "54% C 2p, 31% H 1s"], [15.7, 31.1, 4, "60% C 2p, 21% H 1s"], [16.2, 36.7, 2, "52% C 2p"], [18.6, 47.4, 2, "22% O 2p, 22% C 2p"], [22.7, 35.8, 4, "47% C 2s, 31% H 1s"], [24.9, 45.4, 2, "50% C 2s"], [30.0, 67.3, 2, "53% O 2s"], [36.3, 41.5, 2, "100% Zr 4p"], [37.6, 41.3, 4, "95% Zr 4p"], [60.7, 27.9, 2, "99% Zr 4s", "DFT's"], [280.0, 435.5, 8, "99% C 1s", "DFT's"], [523.2, 793.8, 2, "100% O 1s", "DFT's"]], "BEB_cross_section_Å²": {"8 eV": 1.83, "10 eV": 3.43, "12 eV": 4.78, "15 eV": 7.02, "20 eV": 11.1, "30 eV": 16.3, "50 eV": 19.9, "70 eV": 20.3, "100 eV": 19.3, "200 eV": 15.0, "500 eV": 8.66, "1000 eV": 5.22}, "its_peak": {"eV": 65, "Å²": 20.4}, "BEB_rate_coefficient_for_Maxwellian_electrons_m³_per_s": {"kT = 2 eV": 4e-15, "kT = 3 eV": 1.5e-14, "kT = 5 eV": 5.6e-14, "kT = 10 eV": 1.9e-13}, "agreement": "Its first level, at 5.75 eV, is 2% below ωB97M-V's vertical ionisation energy without its spin–orbit shift. Its peak is 17% above that on Hartree–Fock's levels, and its rate at kT = 3 eV is 27% above theirs."}, "in_ωB97M-V": {"dipole_moment_D": 1.55, "mean_polarisability_Å³": 25.5}, "atoms_in_ωB97X-D3(BJ)_Å": "Zr 0.000 0.000 0.000; C -1.209 3.054 -2.317; C -2.016 1.861 -1.805; C -3.164 2.314 -0.903; C -2.525 0.998 -2.959; O -1.140 1.053 -1.015; H -0.362 2.707 -2.928; H -1.841 3.711 -2.934; H -0.814 3.639 -1.472; H -3.872 2.943 -1.465; H -3.707 1.441 -0.508; H -2.776 2.897 -0.053; H -3.208 1.576 -3.601; H -1.682 0.645 -3.572; H -3.066 0.122 -2.571", "notes_on_the_results": {"doubts": ["In the reference determinant of B2GP-PLYP-D3(BJ), Zr(OtBu) is a mixture of spins (⟨S²⟩ is 0.94, against 0.75 for a pure doublet), which makes B2GP-PLYP-D3(BJ) less sure."]}, "run_times": ["ωB97X-D3(BJ) relaxations of a neutral species, with its vibrations, and its single points in four functionals and with spin–orbit coupling, and its ions at that structure, its Hartree–Fock orbitals and its dipole in small fields, in PySCF (15 atoms): 1,990 s on 8 vCPUs (AMD EPYC).", "ωB97X-D3(BJ) single points of a neutral and its cation, with the neutral's Hartree–Fock orbitals and G0W0 levels, in PySCF (15 atoms): 240 s on 8 vCPUs (AMD EPYC)."]}